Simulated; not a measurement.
{"formula": "Tl2CaP2O6", "space_group": "R-3m", "property": "Bader charges", "method": {"name": "r²SCAN, with Bader's analysis of the density", "program": "our DFT code", "known_error": "In our tests on over 100 crystals, our DFT code's and VASP's mean charges of an element differed by 0.01 e in the median, and by about 0.3 e at most, in perchlorates, where our DFT code's match a calculation with all the electrons."}, "notes": ["A Bader charge is not an oxidation state: in a salt it's usually smaller, and in an alloy it also counts how the atoms share the space.", "Our own script averages the atoms' charges, and gives any maximum of the density on a bond between two like atoms of a non-metal or metalloid to those atoms.", "The values leave out spin–orbit coupling.", "The remaining notes are on the crystal's structure and ground state.", "The gap in r²SCAN is typically 20 to 30% too narrow, by our tests.", "With spin–orbit coupling a gap in r²SCAN is usually too narrow, so it needn't be nearer the real one than the gap without."], "structure": {"cell": {"a": 5.879, "c": 17.119}, "sites": [["Tl", "6c", 0, 0, 0.2269], ["Ca", "3a", 0, 0, 0], ["P", "6c", 0, 0, 0.4361], ["O", "18h", 0.1445, 0.8555, 0.5892]], "relaxed_in": "r²SCAN", "starting_structure": "a calculated one from the Alexandria database"}, "values": {"mean_charges_e": {"Tl": 0.8, "Ca": 1.68, "P": 3.03, "O": -1.56}, "mean_basin_volumes_Å3": {"Tl": 27.0, "Ca": 11.7, "P": 5.3, "O": 15.7}}, "ground_state": {"method": "r²SCAN", "program": "our DFT code", "energy_above_hull_meV_per_atom": 29, "magnetic_order": "none"}, "run_times": {"this_property": ["Our DFT code, r²SCAN single point with Bader charges (11 atoms, 245 k-points): 20 s on 4 vCPUs (Intel Xeon)."]}}